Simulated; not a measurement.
{"series": "Loss of OiPr from Sn(OiPr)ₙCl₄₋ₙ as a radical, in the gas", "what_changes": "the number of OiPr ligands, n", "about": "These values are gathered from the members' own records, and the series may have further members that aren't given here. A pair of members is compared in the methods that have both. The methods disagree on it if two put it in opposite orders, each by more than any stated margin, and it's otherwise too close to tell if one is within that margin. Signs are counted likewise. A percentage is null where the mean size is within the margin. Agreement between methods doesn't show that they're right.", "quantities": [{"quantity": "the reaction's enthalpy at 298 K, in kJ/mol", "methods_and_checks": ["Single points, in Gaussian bases, on PBE0-D3(BJ) structures, with shared vibrational and spin–orbit terms. CCSD(T) is in a triple-zeta basis, with MP2's correction to quadruple zeta. A member may never have been made. The check that follows covers only the members that are marked as within it. On 36 measured main-group bond enthalpies (nearly all to H, halogens or alkyls, and none of them to Ga or In), ωB97M-V is off by a mean of 10 kJ/mol (3.1%), and passes the marks that were set beforehand."], "members": [{"member": "SnCl3(OiPr)", "ωB97M-V": 308.1, "PBE0-D3(BJ)": 289.5, "r²SCAN-D4": 285.2, "ωB97M(2)": 322.5, "CCSD(T)": 323.3}, {"member": "SnCl2(OiPr)2", "ωB97M-V": 310.8, "PBE0-D3(BJ)": 290.5, "r²SCAN-D4": 283.8, "ωB97M(2)": 322.7, "CCSD(T)": 325.1}, {"member": "SnCl(OiPr)3", "ωB97M-V": 320.2, "PBE0-D3(BJ)": 298.4, "r²SCAN-D4": 289.9, "ωB97M(2)": 328.9, "CCSD(T)": 332.8}, {"member": "Sn(OiPr)4", "ωB97M-V": 325.0, "PBE0-D3(BJ)": 302.6, "r²SCAN-D4": 292.3, "ωB97M(2)": 332.3}], "agreement": {"margin": 4.0, "all methods": {"on_each_member's_sign": {"agree": 4, "disagree": 0}, "on_each_pair's_order": {"agree": 4, "disagree": 0, "too_close_to_tell": 2}}, "PBE0-D3(BJ) against ωB97M-V": {"on_each_member's_sign": {"agree": 4, "disagree": 0}, "on_each_pair's_order": {"agree": 5, "disagree": 0, "too_close_to_tell": 1}, "mean_difference": -20.8, "mean_absolute_difference_as_percent_of_the_mean_size": 6.6, "mean_absolute_difference_in_changes_between_members_as_percent_of_their_mean_size": 21.5}, "r²SCAN-D4 against ωB97M-V": {"on_each_member's_sign": {"agree": 4, "disagree": 0}, "on_each_pair's_order": {"agree": 4, "disagree": 0, "too_close_to_tell": 2}, "mean_difference": -28.2, "mean_absolute_difference_as_percent_of_the_mean_size": 8.9, "mean_absolute_difference_in_changes_between_members_as_percent_of_their_mean_size": 54.4}, "ωB97M(2) against ωB97M-V": {"on_each_member's_sign": {"agree": 4, "disagree": 0}, "on_each_pair's_order": {"agree": 4, "disagree": 0, "too_close_to_tell": 2}, "mean_difference": 10.6, "mean_absolute_difference_as_percent_of_the_mean_size": 3.3, "mean_absolute_difference_in_changes_between_members_as_percent_of_their_mean_size": 40.8}, "CCSD(T) against ωB97M-V": {"on_each_member's_sign": {"agree": 3, "disagree": 0}, "on_each_pair's_order": {"agree": 2, "disagree": 0, "too_close_to_tell": 1}, "mean_difference": 14.0, "mean_absolute_difference_as_percent_of_the_mean_size": 4.5, "mean_absolute_difference_in_changes_between_members_as_percent_of_their_mean_size": 21.5}}}, {"quantity": "the length of the bond that breaks, in Å", "methods_and_checks": ["Relaxed in PBE0-D3(BJ), in the DFT code. On 33 measured gas-phase bond lengths, PBE0-D3(BJ) is off by a mean of 0.009 Å (0.5%), and passes the marks that were set beforehand."], "members": [{"member": "SnCl3(OiPr)", "PBE0-D3(BJ)": 1.93}, {"member": "SnCl2(OiPr)2", "PBE0-D3(BJ)": 1.93}, {"member": "SnCl(OiPr)3", "PBE0-D3(BJ)": 1.944}, {"member": "Sn(OiPr)4", "PBE0-D3(BJ)": 1.952}]}]}